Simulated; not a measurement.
{"formula": "EuYbI4", "space_group": "P2/m", "property": "band gap", "method": {"name": "HSE06, without phonons or spin–orbit coupling", "program": "our DFT code", "known_error": "In our tests on three rock-salt chalcogenides of divalent europium, HSE06's gap was 1 to 1.5 eV narrower than the measured one, and we have no test on its other compounds."}, "notes": ["The least direct gap is taken within one spin.", "With divalent europium this gap depends on the code: VASP's is usually about 0.3 eV narrower than our DFT code's.", "Spin–orbit coupling, which is left out, may narrow this gap.", "In our tests on 207 iodides, it took 0.2 eV off the gap in the median, and up to 0.5.", "HSE06 with spin–orbit coupling isn't set up here for magnets.", "Coordinates of k are in the reciprocal axes of the conventional cell.", "The remaining notes are on the crystal's structure and ground state.", "r²SCAN can make the volume of a compound of divalent Eu 5% too small. r²SCAN binds trivalent Yb too weakly, by about 0.6 eV for each Yb atom beyond its usual error, and divalent YbCl₂ by 0.4, in our tests against measurement.", "r²SCAN puts europium's and ytterbium's filled 4f states too high, so the real gap may be much wider than r²SCAN's.", "The ground state's two gaps alone don't show whether spin–orbit coupling has inverted the bands.", "r²SCAN+rVV10 can choose the wrong magnetic order, or give one to a crystal that really has none."], "caution": "The crystal's structure or ground state is in some doubt; see the notes after the results.", "values": {"band_gap_eV": 2.78, "gap_type": "indirect", "valence_top_at": "Γ", "conduction_bottom_at": "zone-boundary point k = (0, 0.5, 0.5)", "least_direct_gap_eV": 2.81, "least_direct_gap_at": "Γ", "band_gap_with_spin_orbit_eV": null}, "structure": {"cell": {"a": 6.988, "b": 4.508, "c": 7.852, "beta": 90.2}, "sites": [["Eu", "1a", 0, 0, 0], ["Yb", "1f", 0, 0.5, 0.5], ["I", "2m", 0.2543, 0, 0.3437], ["I", "2n", 0.2618, 0.5, 0.8225]], "relaxed_in": "r²SCAN+rVV10", "starting_structure": "a calculated one from the Open Quantum Materials Database"}, "ground_state": {"method": "r²SCAN+rVV10", "program": "our DFT code", "energy_above_hull_meV_per_atom": 8, "band_gap_eV": 0.58, "band_gap_with_spin_orbit_eV": 0.11, "magnetic_order": "ferromagnetic", "kind_of_order_is_decided_in_this_method": false}, "notes_on_the_results": {"notes": ["Both edges belong to the majority spin.", "The remaining notes are on the crystal's structure and ground state.", "The magnetic order is undecided, since the lowest states are too close to rank with confidence.", "The gap depends on the order: in r²SCAN+rVV10 and on the same k-points, another state, with opposed spins and no net moment, has a gap that is 0.05 eV wider."]}, "run_times": {"this_property": ["Our DFT code, HSE06 single point with band energies (6 atoms, 45 k-points, bands at 8 k-points, spin-polarised): 2.6 min on 16 vCPUs (AMD EPYC)."]}}